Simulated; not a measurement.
{"series": "Crystals of Zn2 with 2 ligands bound by 1 N, 2 ligands bound by 1 N to 2 metal atoms", "what_changes": "the ligands, or the crystal's form", "about": "These values are gathered from the members' own records, and the series may have further members that aren't given here. A pair of members is compared in the methods that have both. The methods disagree on it if two put it in opposite orders, each by more than any stated margin, and it's otherwise too close to tell if one is within that margin. Signs are counted likewise. A percentage is null where the mean size is within the margin. Agreement between methods doesn't show that they're right.", "quantities": [{"quantity": "the static energy of sublimation, in kJ/mol", "methods_and_checks": ["Plane-wave PAW DFT in VASP 6.6.1, at 520 eV, without spin–orbit coupling. rev-vdW-DF2 relaxed the crystal, with its cell and in its starting symmetry unless a mode at Γ proved clearly unstable, and the free molecule. r²SCAN-D4, r²SCAN+rVV10 and, in all but the dearest crystals, PBE0-D4 are single points on those structures. The compound is taken to stay this crystal and to evaporate whole: melting, other crystal forms, the loss of a ligand and decomposition weren't calculated, so a value doesn't show that it can be sublimed. In a check against measurements, rev-vdW-DF2 met our marks for enthalpies and temperatures, but missed our mark for changes between like compounds. They're mostly halides, carbonyls, cyclopentadienyls and β-diketonates, with no amide or alkoxide. Some vibrations, single points and gases' shapes were redone after its first scores. On 69 measured crystals the enthalpy's mean error was 13% in rev-vdW-DF2, 13% in r²SCAN-D4, 19% in r²SCAN+rVV10 and 11% in PBE0-D4, with biases of +8%, +3%, +17% and +3%. Part of that is the measurements', as two of one compound differ by 13% on average, in the 39 that have several. In rev-vdW-DF2 the change between 92 like pairs was off by 14 kJ/mol (81% of its mean size), with the right sign in 40 of the 53 changes of 10 kJ/mol or more. On 29, the kelvins at which a measured pressure is reached were off by 8%, 12%, 8% and 12%, in that order of methods, and the pressures by a mean 1.0, 1.6, 1.0 and 1.7 powers of ten. For the 16 metal-organics, hypothetical packings included, log10 of the calculated pressure over the measured one averaged +1.2, +1.9, +0.1 and +2.4, and 9 M(acac)3's entropies of sublimation were 12 to 20% too high, which r²SCAN+rVV10's high enthalpies offset. Hypothetical packings were off by 24% in 25 enthalpies and 15% in 6 temperatures, in rev-vdW-DF2. The worst temperature, ZrBr4's, was off by -44%."], "members": [{"member": "Zn2(C9H20N3)2(hmds)2 (C9H20N3 is CCN(CC)C(=[N-])N(CC)CC; hmds is C[Si](C)(C)[N-][Si](C)(C)C) in P-1, COD 4302932", "rev-vdW-DF2": 180.7, "r²SCAN-D4": 153.1, "r²SCAN+rVV10": 180.4, "PBE0-D4": 148.3}, {"member": "Zn2(C6H19N4Si)2(hmds)2 (C6H19N4Si is CN(C)[Si]([NH-])(N(C)C)N(C)C; hmds is C[Si](C)(C)[N-][Si](C)(C)C) in P2_1/c, COD 7028305", "rev-vdW-DF2": 193.3, "r²SCAN-D4": 172.0, "r²SCAN+rVV10": 203.0, "PBE0-D4": 159.3}], "agreement": {"margin": 2.0, "all methods": {"on_each_member's_sign": {"agree": 2, "disagree": 0}, "on_each_pair's_order": {"agree": 1, "disagree": 0}}, "r²SCAN-D4 against rev-vdW-DF2": {"on_each_member's_sign": {"agree": 2, "disagree": 0}, "on_each_pair's_order": {"agree": 1, "disagree": 0}, "mean_difference": -24.5, "mean_absolute_difference_as_percent_of_the_mean_size": 13.1, "mean_absolute_difference_in_changes_between_members_as_percent_of_their_mean_size": 50.0}, "r²SCAN+rVV10 against rev-vdW-DF2": {"on_each_member's_sign": {"agree": 2, "disagree": 0}, "on_each_pair's_order": {"agree": 1, "disagree": 0}, "mean_difference": 4.7, "mean_absolute_difference_as_percent_of_the_mean_size": 2.7, "mean_absolute_difference_in_changes_between_members_as_percent_of_their_mean_size": 79.4}, "PBE0-D4 against rev-vdW-DF2": {"on_each_member's_sign": {"agree": 2, "disagree": 0}, "on_each_pair's_order": {"agree": 1, "disagree": 0}, "mean_difference": -33.2, "mean_absolute_difference_as_percent_of_the_mean_size": 17.8, "mean_absolute_difference_in_changes_between_members_as_percent_of_their_mean_size": 12.7}}}]}